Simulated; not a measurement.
{"formula": "Ba3SnTa2O9", "space_group": "P-3m1", "property": "electric field gradients and quadrupole couplings", "method": {"name": "r²SCAN", "program": "dft", "known_error": "In our tests on 74 crystals, 83 quadrupole couplings of various elements lay typically 10% from the measured ones, and within 25% four times in five, though small ones can be far off."}, "notes": ["The gradients are for atoms at rest. Vzz is the tensor's principal value of largest size. A coupling is the size of eQVzz/h, for the isotope's tabulated quadrupole moment Q (Stone, IAEA, INDC(NDS)-0833, 2021). A site's number counts its element's sites in the structure's order.", "Spin–orbit coupling is left out, which can move the gradients at and beside Sn and Ta. In our tests it moved some heavy elements' by next to nothing, and Bi's in Bi₂Se₃ by over half.", "The remaining notes are on the crystal's structure and ground state.", "The gap in r²SCAN is typically 20 to 30% too narrow, by our tests."], "caution": "Some of these results are doubtful; see the notes after them.", "values": {"sites": {"Ba1": {"Vzz_1e21_V_per_m2": -2.05, "asymmetry": 0.0, "isotope": "137Ba", "quadrupole_coupling_size_MHz": 11.7, "highest_NQR_line_MHz": 5.84}, "Ba2": {"Vzz_1e21_V_per_m2": 6.33, "asymmetry": 0.0, "isotope": "137Ba", "quadrupole_coupling_size_MHz": 36.1, "highest_NQR_line_MHz": 18.1}, "Sn": {"Vzz_1e21_V_per_m2": -2.87, "asymmetry": 0.0}, "Ta": {"Vzz_1e21_V_per_m2": 8.22, "asymmetry": 0.0, "isotope": "181Ta", "quadrupole_coupling_size_MHz": 630, "highest_NQR_line_MHz": 135}, "O1": {"Vzz_1e21_V_per_m2": 2.51, "asymmetry": 0.29, "Vzz_axis": "at 27° to its shortest bond (to Ta)", "isotope": "17O", "quadrupole_coupling_size_MHz": 1.55, "highest_NQR_line_MHz": 0.458}, "O2": {"Vzz_1e21_V_per_m2": 1.2, "asymmetry": 0.96, "Vzz_axis": "at 41° to its shortest bond (to Ta)", "isotope": "17O", "quadrupole_coupling_size_MHz": 0.741, "highest_NQR_line_MHz": 0.197}}}, "structure": {"cell": {"a": 5.918, "c": 7.633}, "sites": [["Ba", "1a", 0, 0, 0], ["Ba", "2d", "1/3", "2/3", 0.3136], ["Sn", "1b", 0, 0, 0.5], ["Ta", "2d", "1/3", "2/3", 0.8376], ["O", "3e", 0.5, 0, 0], ["O", "6i", 0.1759, 0.8241, 0.704]], "relaxed_in": "r²SCAN", "starting_structure": "a calculated one from the Alexandria database"}, "ground_state": {"method": "r²SCAN", "program": "dft", "energy_above_hull_meV_per_atom": 119, "magnetic_order": "none"}, "notes_on_the_results": {"notes": ["By Löwdin's projections, O1's p orbital along the axis of Vzz holds 1.64 electrons, and the two across it 1.69 each on average; O2's p orbital along the axis of Vzz holds 1.62 electrons, and the two across it 1.67 each on average. These counts move charge from anions to cations, so they compare only between sites with like neighbours, and to about 0.03 electron. In our tests an imbalance of under 0.2 electron followed the gradient poorly.", "Where the asymmetry is near 1, Vzz's sign and axis say little."]}, "run_times": {"this_property": ["r²SCAN single point with electric field gradients (15 atoms, 240 k-points): 13 s on 4 vCPUs (AMD EPYC).", "r²SCAN single point (15 atoms, 240 k-points): 21 s on 4 vCPUs (AMD EPYC).", "Together these used 2.3 vCPU-minutes."]}}